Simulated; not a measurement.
{"material": "amorphous SiO₂/largely crystalline HfO₂ with an oxide layer of 50% Po and 50% Zr", "family": "dipole layers between amorphous silica and largely crystalline hafnia", "design": {"dopant": "Zr", "codopant": "Po", "share": 50}, "added_cations_1e14_per_cm2": {"Po": 3.63, "Zr": 3.63}, "method": "Learned potentials made this structure. NEP89 quenched the two films, and PET-MAD relaxed them, and then, with every mass set to 25 u, melted the middle of the stack at 5000 K, held it at 3200 K for 4.5 ps, cooled it to 1400 K in 9 ps and then to 100 K, and relaxed it. r²SCAN at 500 eV (PAW, Γ point, dipole correction) then relaxed it for up to 12 steps, towards 0.12 eV/Å. Atoms tagged 0 stayed where the potentials put them, and those tagged 2 moved as one body. The undoped stacks' and crystalline oxides' values were calculated beforehand in the DFT code, with the same PAW files. A threshold shift is the vacuum step of a blank, which is the same stack with a layer of HfO₂, less this stack's.", "check_against_measurements": "This method missed its check: for six elements, differences between mean shifts were 0.32 V off, where 0.25 was allowed and predicting no change gives 0.44. That supports a large change's direction, and not its size. The other quantities are unchecked. No measured shift was compared for Po. No measured shift was compared for Zr.", "limits": "There is no silicon channel, gate metal or fixed charge, and the layer was put at the interface by hand. The potentials have no explicit long-range electrostatics. PET-MAD's energies favour large dipoles more than r²SCAN's do, so it probably exaggerates differences between layers. The slab's free faces can set its gap. The melt's height is fixed by an assumed volume for each oxide, which the added thickness mostly repeats.", "note": "This is one small glass. Its step scatters from glass to glass by 0.6 to 1.2 V, depending on the layer, so only the mean of many is a prediction. A state's shares are as the DFT code divides it among the atoms, and another division would give other shares.", "zero_of_the_shifts": "The blank only adds HfO₂ to HfO₂, which should shift nothing, yet its vacuum step lies 0.26 ± 0.05 V from that of the stack with no layer, for an unknown cause. So the zero of these shifts is unsure by about that much, and those from the blank were mostly more negative than the measured ones.", "threshold_shift_of_all_cells_V": {"mean": -0.656, "standard_error": 0.065, "cells": 125, "mean_from_the_stack_with_no_layer": -0.385}, "r2SCAN": {"vacuum_step_hafnia_less_silica_eV": -0.668, "slab_gap_eV": 2.772, "highest_filled_state_shares": {"O": 0.95, "Si": 0.0, "Hf": 0.05, "Zr": 0.0, "Po": 0.0}, "lowest_empty_state_shares": {"O": 0.46, "Si": 0.01, "Hf": 0.01, "Zr": 0.02, "Po": 0.49}, "threshold_shift_V": -0.992, "largest_force_left_eV_per_angstrom": 0.441, "dopants": {"Po": {"effective_coordination_number": 3.44, "oxygen_bond_angstrom": 2.065, "share_of_its_oxygens_on_Si": 0.17, "share_of_its_oxygens_on_Hf": 0.42}, "Zr": {"effective_coordination_number": 5.2, "oxygen_bond_angstrom": 2.07, "share_of_its_oxygens_on_Si": 0.35, "share_of_its_oxygens_on_Hf": 0.48}}, "Si_O_Si_bridges": 42, "oxygens_on_one_Si": 12, "O_O_bonds": 0}, "structure_from_the_learned_potentials": {"cell_angstrom": [10.5, 10.5, 29.0], "elements": "O O O O O O Si O O O O Si O Si O O O O O O Si Si O O O Si O O Si Si O O Si O O O Si Si O O O Si O Si O Si O O O O O Si Si Si O O Si Si O Si O Si O Si O O O Si O O O Si O Hf Hf O O Hf O Hf Hf O O Hf O O Hf O O O O O Hf Hf Hf O O O O O O Hf O Hf O O O Hf O Hf O Hf Hf Hf O O Hf O O O O O O Hf O O O O O O O O Hf O O O Hf Hf O O Hf Hf O O O Zr Po O O O O Zr O Zr O O O O Zr O O O O Po O Po Po O", "tags": "011100101001001010101011100101000010110010110100011001110010010011011101122211221122222221111111222122221222111221111121211112221121122121222111111111111111111111111111", "positions_angstrom": [[5.513, 0.102, 5.393], [9.725, 0.802, 9.816], [3.1, 4.28, 13.001], [6.466, 6.949, 9.951], [1.048, 9.253, 6.157], [4.401, 6.578, 8.281], [4.353, 3.502, 9.524], [0.268, 1.223, 5.352], [8.033, 0.679, 11.813], [9.171, 1.807, 7.338], [7.974, 6.078, 5.224], [3.441, 1.227, 11.012], [6.774, 4.021, 6.202], [9.333, 6.546, 7.966], [10.341, 10.24, 12.16], [2.059, 8.61, 8.47], [1.916, 10.414, 13.555], [5.366, 3.629, 8.284], [9.186, 6.582, 9.564], [2.837, 3.448, 8.844], [5.197, 7.617, 9.204], [8.251, 4.642, 6.002], [4.063, 8.169, 10.223], [0.492, 8.264, 13.805], [6.365, 9.204, 12.346], [6.03, 10.327, 8.407], [4.247, 4.987, 6.239], [6.368, 0.036, 9.956], [10.263, 1.562, 8.491], [2.633, 8.929, 10.001], [8.074, 7.434, 7.411], [4.642, 2.486, 5.985], [9.298, 1.867, 5.718], [9.106, 3.44, 5.28], [3.978, 8.941, 13.721], [2.879, 0.58, 5.892], [7.205, 9.911, 11.202], [4.513, 4.73, 12.376], [4.71, 0.629, 7.866], [7.489, 8.835, 5.297], [1.721, 8.64, 11.341], [4.408, 0.924, 6.276], [5.656, 3.713, 13.054], [3.539, 10.475, 13.79], [7.22, 0.104, 7.354], [6.138, 3.764, 14.627], [5.75, 8.758, 8.17], [9.016, 5.047, 7.392], [2.831, 7.26, 6.336], [2.086, 2.208, 11.088], [4.55, 4.594, 10.729], [1.318, 0.357, 6.272], [1.547, 7.996, 7.063], [1.586, 3.384, 9.91], [9.28, 2.037, 20.002], [1.237, 4.53, 10.939], [7.268, 7.373, 5.978], [4.265, 6.544, 6.659], [8.235, 8.757, 10.647], [5.257, 3.793, 6.671], [1.049, 0.831, 7.809], [7.985, 7.164, 10.502], [5.643, 7.14, 6.017], [7.098, 10.354, 5.742], [4.581, 2.086, 10.276], [2.968, 0.006, 10.084], [0.276, 7.023, 7.346], [9.598, 0.976, 11.438], [8.09, 6.33, 11.891], [0.298, 2.985, 9.04], [8.124, 0.929, 5.08], [1.05, 9.305, 12.696], [1.884, 8.998, 16.418], [0.435, 1.932, 23.489], [0.436, 7.186, 23.488], [5.688, 3.085, 23.911], [9.85, 6.048, 15.748], [5.795, 3.54, 18.634], [9.19, 8.336, 23.912], [9.187, 9.771, 22.384], [0.598, 1.065, 19.76], [9.286, 7.252, 19.934], [2.181, 8.334, 23.914], [7.435, 7.188, 23.492], [7.435, 0.682, 21.903], [3.935, 0.682, 21.901], [2.186, 4.52, 22.391], [5.686, 8.336, 23.92], [9.186, 5.894, 23.861], [5.724, 4.77, 20.279], [4.67, 2.037, 17.789], [2.203, 7.337, 19.846], [3.938, 0.992, 19.712], [2.188, 8.843, 18.436], [7.398, 0.931, 19.722], [0.439, 10.082, 18.389], [7.439, 3.408, 22.096], [3.936, 5.933, 21.906], [0.439, 5.925, 21.908], [7.712, 7.621, 14.244], [0.437, 3.399, 22.098], [3.935, 7.184, 23.492], [5.683, 0.644, 23.858], [2.185, 9.769, 22.382], [4.281, 4.917, 18.147], [0.436, 8.649, 22.089], [2.188, 5.892, 23.862], [5.687, 4.525, 22.386], [2.382, 6.204, 15.648], [5.61, 0.928, 16.364], [0.473, 7.517, 18.019], [5.685, 9.773, 22.388], [9.19, 4.523, 22.39], [7.458, 6.221, 19.822], [5.65, 7.269, 20.023], [7.583, 4.643, 14.457], [4.139, 6.074, 16.448], [6.668, 10.014, 15.21], [2.184, 3.081, 23.919], [7.473, 4.904, 18.251], [3.936, 3.407, 22.102], [8.893, 9.951, 20.064], [2.222, 4.872, 20.295], [3.848, 6.074, 19.803], [9.108, 4.748, 20.304], [9.185, 0.642, 23.856], [3.937, 8.656, 22.103], [0.435, 0.675, 21.904], [0.102, 2.177, 17.798], [10.009, 2.412, 12.047], [7.435, 5.934, 21.908], [3.947, 10.036, 18.236], [9.332, 8.687, 18.517], [9.186, 3.084, 23.916], [5.684, 5.894, 23.86], [5.709, 10.004, 20.256], [7.436, 1.938, 23.485], [0.54, 6.039, 19.713], [7.435, 8.656, 22.101], [2.184, 0.639, 23.854], [3.935, 1.934, 23.487], [9.19, 3.562, 18.628], [2.229, 10.059, 20.225], [6.46, 2.342, 15.288], [9.518, 0.734, 15.666], [1.249, 3.566, 12.832], [7.966, 6.556, 16.001], [5.451, 7.349, 15.689], [1.065, 2.639, 14.66], [4.977, 6.219, 12.805], [5.187, 4.578, 15.606], [5.609, 7.871, 13.694], [7.447, 7.728, 18.248], [0.884, 7.45, 15.696], [3.994, 0.852, 12.475], [6.748, 10.405, 17.954], [7.463, 2.395, 18.224], [9.08, 8.548, 16.292], [5.61, 8.757, 18.63], [5.677, 2.104, 20.111], [10.254, 4.896, 13.23], [3.95, 7.469, 18.05], [4.024, 0.662, 15.165], [8.489, 4.416, 12.531], [0.141, 4.837, 18.246], [8.537, 9.687, 14.586], [0.905, 1.252, 16.131], [2.284, 2.05, 19.635]]}, "structure_after_r2SCAN": {"cell_angstrom": [10.5, 10.5, 29.0], "elements": "O O O O O O Si O O O O Si O Si O O O O O O Si Si O O O Si O O Si Si O O Si O O O Si Si O O O Si O Si O Si O O O O O Si Si Si O O Si Si O Si O Si O Si O O O Si O O O Si O Hf Hf O O Hf O Hf Hf O O Hf O O Hf O O O O O Hf Hf Hf O O O O O O Hf O Hf O O O Hf O Hf O Hf Hf Hf O O Hf O O O O O O Hf O O O O O O O O Hf O O O Hf Hf O O Hf Hf O O O Zr Po O O O O Zr O Zr O O O O Zr O O O O Po O Po Po O", "tags": "011100101001001010101011100101000010110010110100011001110010010011011101122211221122222221111111222122221222111221111121211112221121122121222111111111111111111111111111", "positions_angstrom": [[5.513, 0.102, 5.393], [9.672, 0.823, 9.787], [3.12, 4.334, 12.915], [6.475, 6.95, 9.933], [1.048, 9.253, 6.157], [4.401, 6.578, 8.281], [4.341, 3.521, 9.503], [0.268, 1.223, 5.352], [8.004, 0.713, 11.796], [9.171, 1.807, 7.338], [7.974, 6.078, 5.224], [3.395, 1.252, 10.965], [6.774, 4.021, 6.202], [9.333, 6.546, 7.966], [10.294, 10.223, 12.04], [2.059, 8.61, 8.47], [1.8, 10.339, 13.465], [5.366, 3.629, 8.284], [9.199, 6.593, 9.559], [2.837, 3.448, 8.844], [5.201, 7.617, 9.199], [8.251, 4.642, 6.002], [4.08, 8.203, 10.212], [0.327, 8.167, 13.591], [6.354, 9.203, 12.259], [6.03, 10.327, 8.407], [4.247, 4.987, 6.239], [6.357, 0.098, 9.939], [10.263, 1.562, 8.491], [2.642, 8.934, 9.972], [8.074, 7.434, 7.411], [4.642, 2.486, 5.985], [9.298, 1.867, 5.718], [9.106, 3.44, 5.28], [3.873, 8.885, 13.504], [2.879, 0.58, 5.892], [7.202, 9.945, 11.154], [4.52, 4.771, 12.26], [4.71, 0.629, 7.866], [7.489, 8.835, 5.297], [1.685, 8.6, 11.252], [4.408, 0.924, 6.276], [5.651, 3.682, 12.8], [3.422, 10.4, 13.669], [7.22, 0.104, 7.354], [6.16, 3.629, 14.352], [5.75, 8.758, 8.17], [9.016, 5.047, 7.392], [2.831, 7.26, 6.336], [2.051, 2.239, 11.046], [4.514, 4.683, 10.623], [1.318, 0.357, 6.272], [1.547, 7.996, 7.063], [1.565, 3.415, 9.876], [9.222, 1.924, 19.626], [1.192, 4.577, 10.872], [7.268, 7.373, 5.978], [4.265, 6.544, 6.659], [8.231, 8.796, 10.583], [5.257, 3.793, 6.671], [1.049, 0.831, 7.809], [7.991, 7.194, 10.48], [5.643, 7.14, 6.017], [7.098, 10.354, 5.742], [4.562, 2.126, 10.292], [2.931, 0.023, 10.048], [0.276, 7.023, 7.346], [9.564, 1.001, 11.407], [8.114, 6.349, 11.853], [0.284, 2.996, 9.01], [8.124, 0.929, 5.08], [0.957, 9.239, 12.572], [1.833, 8.802, 16.082], [0.39, 1.807, 23.098], [0.39, 7.062, 23.096], [5.642, 2.96, 23.52], [9.605, 5.981, 15.768], [5.73, 3.406, 18.275], [9.144, 8.211, 23.521], [9.141, 9.647, 21.992], [0.544, 0.934, 19.39], [9.201, 7.129, 19.548], [2.135, 8.209, 23.522], [7.39, 7.063, 23.101], [7.389, 0.558, 21.512], [3.889, 0.557, 21.51], [2.14, 4.396, 22.0], [5.64, 8.211, 23.529], [9.14, 5.769, 23.47], [5.696, 4.652, 19.882], [4.589, 1.912, 17.476], [2.15, 7.221, 19.548], [3.891, 0.852, 19.343], [2.159, 8.694, 18.102], [7.351, 0.81, 19.363], [0.417, 9.954, 18.025], [7.393, 3.284, 21.705], [3.89, 5.809, 21.514], [0.393, 5.8, 21.517], [7.615, 7.495, 14.182], [0.392, 3.274, 21.707], [3.889, 7.06, 23.101], [5.637, 0.52, 23.466], [2.139, 9.644, 21.991], [4.198, 4.761, 17.782], [0.39, 8.524, 21.698], [2.143, 5.767, 23.471], [5.642, 4.4, 21.995], [2.222, 6.035, 15.361], [5.561, 0.773, 16.11], [0.452, 7.382, 17.726], [5.64, 9.648, 21.997], [9.144, 4.398, 21.998], [7.433, 6.077, 19.457], [5.645, 7.146, 19.584], [7.667, 4.37, 14.212], [3.998, 5.915, 16.125], [6.541, 9.824, 14.954], [2.138, 2.956, 23.528], [7.435, 4.779, 17.831], [3.89, 3.282, 21.71], [8.858, 9.837, 19.678], [2.184, 4.741, 19.905], [3.775, 5.937, 19.446], [9.032, 4.618, 19.902], [9.139, 0.517, 23.465], [3.891, 8.531, 21.712], [0.389, 0.55, 21.513], [0.005, 1.989, 17.416], [9.994, 2.441, 11.99], [7.389, 5.81, 21.517], [3.94, 9.886, 17.831], [9.313, 8.591, 18.142], [9.14, 2.959, 23.525], [5.638, 5.769, 23.469], [5.659, 9.859, 19.851], [7.39, 1.814, 23.094], [0.49, 5.904, 19.355], [7.389, 8.531, 21.71], [2.139, 0.515, 23.463], [3.889, 1.81, 23.096], [9.158, 3.419, 18.236], [2.211, 9.939, 19.832], [6.34, 2.176, 14.97], [9.465, 0.805, 15.004], [1.273, 3.627, 12.788], [7.674, 6.25, 15.874], [5.3, 7.33, 15.587], [1.166, 2.602, 14.522], [4.999, 6.228, 12.745], [5.32, 4.559, 15.35], [5.566, 7.917, 13.627], [7.439, 7.52, 17.725], [0.704, 7.308, 15.471], [3.904, 0.85, 12.427], [6.749, 10.243, 17.613], [7.39, 2.26, 17.832], [9.232, 8.662, 16.037], [5.557, 8.601, 18.21], [5.634, 1.979, 19.748], [10.259, 4.926, 13.195], [3.826, 7.291, 17.723], [3.874, 0.553, 15.055], [8.588, 4.425, 12.331], [0.161, 4.639, 17.925], [8.462, 9.518, 14.363], [0.8, 1.089, 15.771], [2.228, 1.905, 19.228]]}, "run_times": ["melt and quench of 2 cells with the learned potential PET-MAD, 64 runs (168 atoms): 2,238 to 5,325 s each on 4 vCPUs (AMD EPYC, Intel Xeon).", "r²SCAN relaxation, 127 runs (168 atoms): 553 to 5,381 s each on 16 vCPUs (AMD EPYC, Intel Xeon).", "HSE06 single point, 4 runs (168 atoms): 785 to 1,457 s each on 16 vCPUs (AMD EPYC, Intel Xeon)."]}